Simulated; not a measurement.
{"formula": "Mg4ZnSe5", "space_group": "R3m", "property": "point defect", "of": {"defect": "Al on Zn's site"}, "method": {"name": "r²SCAN+rVV10 supercell at one k-point, searched from several starting structures in PBEsol, corrected for its size, and set against HSE06's band edges", "program": "VASP 6.6.1, with our DFT code for the band edges and the permittivity, and pydefect 0.10.1 for the correction", "known_error": "Twenty donors' levels were 0.15 eV from measured ones on average, but the seven deeper than 0.1 eV were 0.4 off and the worst 1.4; formation energies were 0.5 eV off for Schottky and Frenkel pairs, nearly all in halides, and a like calculation of neutral oxygen vacancies was 0.8 eV off."}, "notes": ["Charges from +1 to −1 were calculated, in a supercell of 70 atoms whose images lie 11.0 Å apart. There, at one mean-value k-point, away from Γ, VASP relaxed twelve defect structures with PBEsol, and then, with r²SCAN+rVV10, the best at each charge that the defect held. A relaxation stops, often at its first step in the second functional, once it is predicted to gain under 4 meV more in the first or 8 meV in the second, and that gain is counted. One that runs out of steps may have up to 50 meV left. The size correction (after Kumagai and Oba) uses a static permittivity of 7.0 to 7.3 by axis.", "The remaining notes are on the crystal's structure and ground state.", "The gap in r²SCAN+rVV10 is typically 20 to 30% too narrow, by our tests."], "caution": "Some of these results are doubtful; see the notes after them.", "values": {"host_band_gap_eV": 3.05, "stable_charges": [1, 0], "further_charges_may_be_stable": true, "transition_levels": [{"charges": "+1/0", "above_valence_band_eV": null, "below_conduction_band_eV": null}], "formation_energy_with_fermi_level_at_valence_band_top_eV": {"+1": -1.93, "0": null, "-1": 4.49}, "formation_energy_with_fermi_level_in_mid_gap_eV": -0.4, "growth_for_these_energies": {"favours_the_defect": "most", "chemical_potentials_from_elements_at_0_K_eV": {"Al": -0.1, "Zn": 0.0}, "in_equilibrium_with": ["the phases into which the crystal would decompose, in its place", "elemental Zn", "solid ZnSe from the Materials Project", "solid ZnAl₂Se₄ from the Materials Project"]}}, "structure": {"cell": {"a": 4.146, "c": 50.966}, "sites": [["Mg", "3a", 0, 0, 0], ["Mg", "3a", 0, 0, 0.1979], ["Mg", "3a", 0, 0, 0.4011], ["Mg", "3a", 0, 0, 0.5989], ["Zn", "3a", 0, 0, 0.7994], ["Se", "3a", 0, 0, 0.1475], ["Se", "3a", 0, 0, 0.3508], ["Se", "3a", 0, 0, 0.5486], ["Se", "3a", 0, 0, 0.7514], ["Se", "3a", 0, 0, 0.9497]], "relaxed_in": "r²SCAN+rVV10", "starting_structure": "a calculated one from the Alexandria database"}, "ground_state": {"method": "r²SCAN+rVV10", "program": "our DFT code", "energy_above_hull_meV_per_atom": 30, "magnetic_order": "none"}, "notes_on_the_results": {"notes": ["Aligned by the mean electrostatic potential, HSE06's valence-band top lies 0.35 eV below r²SCAN+rVV10's, and its conduction-band bottom 0.17 eV above r²SCAN+rVV10's, whose gap is 2.53 eV with the supercell's settings. Unless it is said below, a deep level stays put while those edges move, so its depth changes by that edge's shift.", "The level (+1/0) isn't settled: at a charge of 0, the search for a trapped electron found only one that has at most a quarter of its orbital on any one atom, and whose depth this method can't give. It isn't known whether the defect can turn negative.", "At a charge of +1, it has 4 Se at 2.39 to 2.45 Å, where Zn had 4 Se at 2.45 to 2.51 Å.", "At a charge of −1 it or the atoms near it can rearrange, but the best such structure that was found misses being stable by 0.37 eV where it comes nearest: it has 4 Se at 2.61 to 3.10 Å and 3 Mg at 3.12 to 3.16 Å, where Zn had 4 Se at 2.45 to 2.51 Å, and lies 1.0 Å off the site.", "These energies put the crystal 30 meV per atom above its competing phases of other formulas, which is within the functional's error, so it is taken as level with them, which narrows the chemical potentials' range or fixes them.", "These further numbers aren't settled. A state at a charge of 0 isn't counted, since a carrier might trap itself more deeply. If it is counted, then by r²SCAN+rVV10's own states, at +1, 0 and −1, (+1/0) lies 0.32 eV inside the conduction band. A carrier in a wide orbital is counted from its band edge there, and moves with it from r²SCAN to HSE06. The energy of an electron in a wide orbital depends on the cell. At its one k-point, the perfect crystal's lowest empty level lies 0.78 eV above the conduction-band bottom. At a charge of 0 the search for a trapped electron found one that is bound by 0.12 eV, but only 22% of it lies on its leading atom. The distortion that traps the electron costs 0.62 eV, so that its light would peak at 2.30 eV.", "These numbers aren't settled, and are only for information. With the Fermi level at the valence-band top, the formation energy came out at 1.07 eV or less at a charge of 0. A bound isn't a run's energy, but that of the next charge with a weakly bound carrier added.", "With the Fermi level less than 1.93 eV above the valence-band top its energy is below zero, so it would form until it had pushed the Fermi level back.", "Only the nearest neighbours are listed, so longer bonds may be left out. HSE06 often makes so wide a gap too narrow, by a few tenths of an eV or, in the widest, by over 2 eV, so levels may lie further from one edge or both than is given, and one just inside the true gap may be missed. The edges' error also passes into the formation energies of charged states, and of those with a shallow or localised carrier."]}, "run_times": {"this_property": ["Our DFT code, r²SCAN single point, 2 runs (10 atoms): 6 s (49 k-points) and 10 s (196 k-points) on 4 vCPUs (AMD EPYC 9R45).", "Our DFT code, r²SCAN single point with band energies, 3 runs (10 atoms): from 6 s (49 k-points, bands at 3 k-points) to 13 s (49 k-points, bands at 28 k-points) on 4 vCPUs, summing to 28 s.", "Our DFT code, HSE06 single point (10 atoms, 49 k-points): 31 s on 16 vCPUs (Intel Xeon).", "Our DFT code, r²SCAN DFPT Γ-point phonons, permittivity and Born charges with their ground state (10 atoms, 100 k-points, further k-points of its own for the field's response): 3.6 min on 4 vCPUs (Intel Xeon).", "pydefect, finite-size charge corrections, 16 runs: 2 to 4 s each on 4 vCPUs (AMD EPYC), summing to 41 s.", "Its runs, timed or not, include those on the perfect crystal, and any on an element, but not those behind its hull of competing phases."]}}